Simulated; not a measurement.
{"film": "amorphous Ga–Zn oxide (Ga:Zn = 1:2)", "defect": "one H in an oxygen vacancy", "method": "Plane-wave PAW DFT in VASP 6.6.1, with the potentials In_d, Ga_d_GW, Zn, O and H, at 450 eV, in a periodic amorphous cell of about 72 metal atoms, made self-consistent at the one k-point (¼, ¼, ¼). Each run begins with a rough one in PBEsol, which in a charged cell gives a BRMIX warning, as it starts from neutral atoms. Every run is a single point at a structure that r²SCAN relaxed in our DFT code, in a cell that a learned potential had quenched. A defect's structure is a minimum from a search about one site. It needn't be the lowest there, nor its charge the stable one. The cell has one defect for about 100 O, and a uniform background cancels any charge. Its O are matched to the perfect film's by the least movement, which also names any vacant site, and a distance from the defect is from the nearest of that site and its H. r²SCAN and LAK are meta-GGAs, and HSE06 is a screened hybrid. A quadrupole coupling, as NMR sees it, is C_Q = eQV_zz/h, where V_zz is the largest principal value in size of the electric field gradient at the nucleus, with the atoms at rest and no spin. η is that tensor's asymmetry, from 0 to 1, and near 1 the sign of C_Q means little. Q is 2.85783 for ²H, −25.58 for ¹⁷O, 772 for ¹¹⁵In, 107 for ⁷¹Ga and 122 for ⁶⁷Zn, in mb (Pyykkö, Mol. Phys. 116, 1328, 2018), the last good to 8%. The cores are frozen, so their polarisation is left out. The atoms described are any H, any hydroxyl's O, the nearest metal to any H on metal and, where electrons are trapped, the nearby metal or pair of metals whose spheres gain most s electrons in r²SCAN. Beside an H, those must also match the metals that hold the electrons in our DFT code. If that leaves no O or no metal, the most changed one is added, which is that within 4 Å whose 1s level the defect moves most, up or down. In, Ga and Zn count as bonded to O within 2.65, 2.35 and 2.5 Å, and to H within 2.45, 2.2 and 2.25, and H to O within 1.3.", "film's_making": "The film is modelled by 7 cubic, periodic and stoichiometric cells of 156 atoms, with no surface and no hydrogen of their own. A learned potential cooled each from a melt, at 30 K/ps from 1,900 to 700 K, at no pressure. Most compositions were cooled more slowly, but those like this one then tend to crystallise. 1 more of this film's cells was dropped for beginning to crystallise. r²SCAN relaxed the cells to zero pressure, though a cube keeps a shear stress of about 1 GPa, and aged them: it put a vacancy (neutral, and +2) or a proton at each O, or a hydride beside each metal atom, relaxed, undid that and relaxed again, and kept any form that was over 0.04 eV lower with no O–O or metal–metal bond. A wider search can still find lower ones. A sputtered or ALD film isn't made so, and its structure may differ.", "known_errors": "Against PySCF's r²SCAN with all electrons in 11 small molecules, the gradients at In, Ga and Zn were on average 10 to 12% too small with the usual potentials, and 2 to 4% with semicore ones, which free the next s and p shells. With either they were about 4% too small at O, and 3% too large at H. In four cells of amorphous InGaZnO₄, semicore potentials raised In's by 10%, Ga's by 9% and Zn's by 4%. No value here is corrected for that. In five defects' cells with the usual potentials, a cutoff of 600 eV or four k-points moved an element's in r²SCAN by under 1% on average. No larger cell was tried, and no second code has repeated a film.", "lab_check": "Against seven measured couplings of Zn, Ga and O in crystalline oxides and hydroxides, r²SCAN's median miss was 20%, which misses our bar of 15%, LAK's 20% and HSE06's 18%. r²SCAN's were 20 to 26% too small at three Ga, 43% at the one Zn, and up to 17% too large at three O. With semicore potentials, which we tried afterwards, its median miss was 18%. We found none at In or H, or in a film.", "series": "Quadrupole couplings: single H atoms in oxygen vacancies in amorphous Ga–Zn oxide (Ga:Zn = 1:2)", "cell": {"name": "cell 7, site 107", "atoms_with_no_defect": "Ga24 Zn48 O84", "side_Å": 12.62, "film's_density_g/cm³": 5.14}, "charge": "+1", "hydrogen_is": "H on metal", "metals_about_the_vacant_site_in_the_perfect_film": "GaZn3", "atoms_within_4_Å_of_the_defect_or_described_below,_by_their_numbers_in_this_cell,_xyz_in_Å": "the vacant site: 0.05 0.08 -0.28; H 155: 0.00 0.00 0.00; Ga 7: -1.49 0.37 0.57; Zn 55: 1.02 -1.62 0.29; Zn 57: 2.06 1.13 0.33; O 124: 1.49 1.04 2.15; O 149: -2.66 0.59 -0.88; O 102: 0.52 -2.55 -1.21; O 90: -2.23 -1.10 1.39; O 129: 2.76 -0.71 0.29; O 126: -1.44 2.05 1.40; Zn 36: -1.81 0.57 -2.67; O 81: -0.40 -0.64 -3.33; O 117: 0.69 -2.34 2.03; O 137: 1.87 2.73 -0.63; Ga 6: -0.67 -2.27 -2.56; Zn 41: 1.38 -0.77 3.05; Zn 42: 0.20 2.46 2.43; Zn 58: 0.47 3.21 -1.81; O 132: -0.88 2.32 -2.82; Zn 32: -3.31 -1.78 -0.32; O 135: -2.39 -2.28 -1.97; Zn 60: -1.35 -2.78 2.37", "about_this_form": ["The film doesn't go back once this defect is undone, so its changes include a lasting rearrangement."], "nuclei": [{"nucleus": "²H of atom 155", "is": "an H on metal", "neighbours_(and_how_many_O_each_metal_has)": "Ga at 1.64 Å (3 O), Zn at 1.94 Å (3 O); nearest O at 2.82 and 2.85 Å", "C_Q_MHz": {"r²SCAN": 0.064, "LAK": 0.067, "HSE06": 0.066}, "η": {"r²SCAN": 0.24, "LAK": 0.23, "HSE06": 0.25}}, {"nucleus": "¹⁷O of atom 132", "is": "the most changed O within 4 Å", "neighbours_(and_how_many_O_each_metal_has)": "Zn at 1.91 Å (4 O), Zn at 1.92 Å (4 O), Zn at 1.99 Å (4 O), Zn at 2.05 Å (4 O)", "from_the_defect_Å": 3.51, "in_the_perfect_film": "Zn at 1.85 Å (4 O), Zn at 1.88 Å (4 O), Zn at 1.89 Å (4 O)", "moved_from_there_Å": 1.06, "in_the_perfect_film_in_r²SCAN": {"C_Q_MHz": 3.88, "η": 0.29}, "C_Q_MHz": {"r²SCAN": 1.87, "LAK": 1.86, "HSE06": 1.85}, "η": {"r²SCAN": 0.72, "LAK": 0.7, "HSE06": 0.75}}, {"nucleus": "⁷¹Ga of atom 7", "is": "the nearest metal to an H on metal", "neighbours": "O at 1.85, 1.87 and 1.88 Å; H at 1.64 Å; nearest metal Zn at 2.96 Å", "from_the_defect_Å": 1.64, "in_the_perfect_film": "O at 1.85, 1.86, 1.86 and 1.89 Å; nearest metal Zn at 2.82 Å", "moved_from_there_Å": 0.08, "in_the_perfect_film_in_r²SCAN": {"C_Q_MHz": -10.4, "η": 0.94}, "C_Q_MHz": {"r²SCAN": -9.6, "LAK": -9.6, "HSE06": -10.2}, "η": {"r²SCAN": 0.98, "LAK": 0.97, "HSE06": 0.9}}], "other_atoms_within_4_Å": {"columns": "the atom (and its neighbours), its distance from the defect in Å, C_Q in MHz in the perfect film in r²SCAN, the same here in r²SCAN, LAK and HSE06, and η here in r²SCAN", "rows": ["Zn 55 (3 O and 1 H, was 4 O) 1.94 21.0 38.2 38.5 38.4 0.54", "Zn 57 (3 O, was 4 O) 2.35 18.5 48.9 49.6 49.5 0.38", "O 124 (Zn4) 2.82 1.28 1.31 1.21 1.37 0.79", "O 149 (Ga2Zn) 2.82 4.31 4.82 4.66 4.98 0.19", "O 102 (GaZn2) 2.82 5.44 5.71 5.27 5.92 0.36", "O 90 (GaZn3) 2.85 3.16 -3.06 -2.89 -3.23 0.97", "O 129 (GaZn3) 2.86 -2.32 2.24 2.19 -2.29 0.96", "O 126 (GaZn3) 2.87 -2.75 -2.91 -2.80 -3.04 0.35", "Zn 36 (4 O) 3.07 21.3 11.7 12.0 11.9 0.71", "O 81 (Ga2Zn) 3.16 5.36 5.39 4.93 5.60 0.50", "O 117 (GaZn3) 3.18 -2.08 -2.19 -2.01 -2.32 0.73", "O 137 (GaZn2) 3.24 5.69 6.66 6.19 6.83 0.08", "Ga 6 (4 O) 3.35 17.8 15.9 15.8 16.4 0.27", "Zn 41 (4 O) 3.43 20.7 20.8 21.1 21.2 0.84", "Zn 42 (4 O) 3.47 26.4 25.0 25.4 25.6 0.84", "Zn 58 (4 O) 3.51 29.7 -27.1 -27.2 -28.7 0.83", "Zn 32 (4 O) 3.78 -16.8 -14.6 -15.0 -15.1 0.48", "O 135 (GaZn2) 3.78 -3.75 4.43 4.10 4.61 0.82", "Zn 60 (4 O, was 5 O) 3.90 -13.9 -16.7 -17.1 -17.5 0.51"]}, "run_times": ["r²SCAN ground state, with core levels and field gradients, in VASP, 2 runs (156 atoms): 470 s each on 16 vCPUs (AMD EPYC).", "LAK ground state, with core levels and field gradients, in VASP (156 atoms): 491 s on 16 vCPUs (Intel Xeon).", "HSE06 ground state, with core levels and field gradients, in VASP (156 atoms): 2,923 s on 16 vCPUs (AMD EPYC)."]}